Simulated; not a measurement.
{"formula": "Ba2CaTe3", "space_group": "P-3m1", "property": "point defect", "of": {"defect": "La on Ba's site"}, "method": {"name": "HSE06 supercell at one k-point, with the atoms held where r²SCAN+rVV10 left them after a search in PBEsol, and corrected for its size", "program": "VASP 6.6.1, with our DFT code for the band gap and the permittivities, and pydefect 0.10.1 for the correction"}, "notes": ["Charges from +1 to −3 were calculated, in a supercell of 48 atoms whose images lie 9.6 Å apart. There, at one mean-value k-point, away from Γ, VASP relaxed 20 defect structures with PBEsol, and then, with r²SCAN+rVV10, the best at each charge that the defect held. A relaxation stops, often at its first step in the second functional, once it is predicted to gain under 4 meV more in the first or 8 meV in the second, and that gain is counted. One that runs out of steps may have up to 50 meV left. The size correction (after Kumagai and Oba) uses a static permittivity of 11.4 to 11.5 by axis.", "Only the nearest neighbours are listed, so longer bonds may be left out.", "The remaining notes are on the crystal's structure and ground state.", "The gap in r²SCAN+rVV10 is typically 20 to 30% too narrow, by our tests.", "With spin–orbit coupling a gap in r²SCAN+rVV10 is usually too narrow, so it needn't be nearer the real one than the gap without."], "caution": "Some of these results are doubtful; see the notes after them.", "values": {"host_band_gap_eV": 2.18, "stable_charges": null, "transition_levels": [{"charges": "+1/0", "above_valence_band_eV": null, "below_conduction_band_eV": null}]}, "structure": {"cell": {"a": 4.797, "c": 11.804}, "sites": [["Ba", "2d", "1/3", "2/3", 0.3227], ["Ca", "1a", 0, 0, 0], ["Te", "1b", 0, 0, 0.5], ["Te", "2d", "1/3", "2/3", 0.8551]], "relaxed_in": "r²SCAN+rVV10", "starting_structure": "a calculated one from the Open Quantum Materials Database"}, "ground_state": {"method": "r²SCAN+rVV10", "program": "our DFT code", "energy_above_hull_meV_per_atom": 24, "magnetic_order": "none"}, "notes_on_the_results": {"notes": ["VASP then ran HSE06 on four of the defect's structures and on the perfect cell, with the atoms held. Those are the states that were stable in r²SCAN or might become so, with any other spin that lay lowest in PBEsol but that neither of the two could hold, and the hybrid hasn't tested any other charge. The valence-band top is the perfect cell's highest level, moved by r²SCAN's step from its k-point to the true top, and the gap of 2.2 eV is HSE06's by our DFT code. These values leave out spin–orbit coupling, which narrows the ground state's gap by 0.24 eV.", "The study in r²SCAN has these doubts. At a charge of 0 the electron settles on La, whose empty 4f levels r²SCAN puts too low, so that charge's energy and levels aren't settled. The hybrid ran only on its structures, so a level beside a charge of 0 isn't settled here either.", "As the Fermi level rises through the gap, the defect's charge seems to go from +1 to 0. (+1/0) is shallow: no deeper state of its electron was found, and a hydrogen-like model with a calculated band mass of 0.36 free-electron masses binds it by roughly 0.038 eV. No negative state was found to be stable in the gap (though the crossing (+1/−1) lies only 0.09 eV inside the conduction band).", "Counting from the valence-band top, the study from r²SCAN+rVV10's energies, in the same gap, has (+1/0) at 2.09 eV. Not all of that study's levels are settled.", "At a charge of +1, it has 6 Te at 3.29 Å, where Ba had 6 Te at 3.47 Å.", "Where La has a partly filled d or f shell, its levels are less sure, since its structures and spins come from semilocal functionals, and a hybrid too can misplace such a shell. At a charge of −1 the extra electrons spread widely from each of the search's usual starting structures that settled in PBEsol, whose conduction band lies too low. So four distorted starting structures were relaxed again at a k-point where that band lies 0.68 eV higher. None gave a settled structure with those electrons localised in the gap. A DX centre isn't ruled out."], "on_the_method": {"known_error": "Twenty donors' levels were 0.13 eV from measured ones on average, but the eight deeper than 0.1 eV were 0.3 off and the worst 1.2."}}, "run_times": {"this_property": ["Our DFT code, r²SCAN single point, 2 runs (6 atoms): 6 s (50 k-points) and 13 s (243 k-points) on 4 vCPUs (AMD EPYC).", "Our DFT code, r²SCAN single point with band energies, 2 runs (6 atoms, 50 k-points): 10 s (bands at 20 k-points) and 15 s (bands at 52 k-points) on 4 vCPUs (AMD EPYC).", "Our DFT code, HSE06 single point with band energies (6 atoms, 50 k-points, bands at 1 k-point): 29 s on 16 vCPUs (AMD EPYC).", "Our DFT code, r²SCAN single point with band energies (6 atoms, 72 k-points, bands at 4 k-points): 6 s on 4 vCPUs (AMD EPYC).", "Our DFT code, r²SCAN DFPT Γ-point phonons, permittivity and Born charges with their ground state (6 atoms, 72 k-points, further k-points of its own for the field's response): 21 s on 16 vCPUs (AMD EPYC).", "pydefect, finite-size charge corrections, 31 runs: 2 to 5 s each on 4 vCPUs, summing to 78 s.", "Its runs, timed or not, include those on the perfect crystal, and the semilocal search for the defect's structures."]}}